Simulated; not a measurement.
{"formula": "Co3Se4", "space_group": "C2/m", "property": "altermagnetism and spin splitting", "method": {"name": "r²SCAN", "program": "dft", "known_error": "Its classing of a given order agreed with a second analysis for all 137 antiferromagnets in our tests, so it is as sure as the calculated order and structure."}, "notes": ["The remaining notes are on the crystal's structure and ground state.", "A real form can lie above another if it is made at high pressure or temperature. DFT can also misrank two forms, as r²SCAN puts rutile above anatase, and hcp Co above bcc.", "r²SCAN can give a metal moments that are too large, or that the real one lacks, and can choose the wrong order."], "caution": "The crystal's structure or ground state is in some doubt; see the notes after the results.", "structure": {"cell": {"a": 12.323, "b": 3.57, "c": 6.181, "beta": 119.66}, "sites": [["Co", "2a", 0, 0, 0], ["Co", "4i", 0.2544, 0, 0.2438], ["Se", "4i", 0.1337, 0, 0.8035], ["Se", "4i", 0.3633, 0, 0.6968]], "relaxed_in": "r²SCAN", "starting_structure": "a measured one from the Crystallography Open Database"}, "values": {"is_altermagnet": false, "largest_spin_moment_within_a_sphere_μB": 2.09}, "ground_state": {"method": "r²SCAN", "program": "dft", "energy_above_hull_meV_per_atom": 36, "magnetic_order": "antiferromagnetic"}, "notes_on_the_results": {"notes": ["In the calculated order, spins are opposed in all of the Co1–Co1 pairs at 3.57 Å. An element's sites are numbered as they come in the structure. The real crystal's pattern can be another.", "It isn't an altermagnet, since a translation takes one spin's atoms to the other's, which makes the two spins' bands the same at every k-point. None of the orders that were searched is one.", "The remaining notes are on the crystal's structure and ground state.", "The crystal lies 36 meV per atom above another structure of this formula, one from the Materials Project in space group Fd-3m.", "The ground state's bands, in r²SCAN, touch or overlap only slightly, and that functional can close a real gap."]}}